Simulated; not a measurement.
{"formula": "YCo3P2", "space_group": "Pmmn", "property": "surface energy and work function", "of": {"face": "(0 1 0)", "terminations": ["half a plane of Co, with P at 0.36 Å beneath it as cut", "half a plane of Co, with YCo3P2 at 1.25 Å beneath it as cut"]}, "method": {"name": "r²SCAN on a slab", "program": "dft", "known_error": "In our r²SCAN tests on four faces of Fe and Ni, work functions were 0.25 to 1.0 eV too low, and Fe's mean surface energy matched measurement; other magnets' are untested."}, "notes": ["The slab was started in the crystal's magnetic order, and no other was tried at the face.", "The surface stress is rough: in our test on one face of a metal, it went from 0.8 to 1.9 N/m with the mesh and the thickness.", "The moments are sizes, for each element's outermost atoms, however deep those lie. Each is within a sphere whose radius is about 0.4 of its atom's shortest bond, so a change in that bond at the face changes the value by that alone.", "The cut leaves half of one plane on each side, and a face that ends in a whole plane can have very different values.", "The cut breaks 17.9 Co–P (2.15 to 2.51 Å), 16.8 Y–Co (2.87 to 3.15 Å), 12.3 Co–Co (2.49 to 2.76 Å) and 8.9 Y–P (2.86 to 2.94 Å) bonds per nm², for the two new faces together.", "The slab's two sides differ, so its energy and stress are their means, and any pair of numbers is in the order of the terminations.", "The slab is bare and stoichiometric. A learned potential (PET-OMat) chose its cut and starting positions, from which r²SCAN relaxed it, with its middle held. A reconstruction may have been missed, and no other thickness was tried.", "The remaining notes are on the crystal's structure and ground state.", "r²SCAN puts the magnetic metals Cr, Fe and Co too low in energy beside many of their compounds, so one that has been made can seem unstable, most of all where that element is among its competing phases.", "r²SCAN can give a metal moments that are too large, or that the real one lacks, and can choose the wrong order."], "values": {"mean_surface_energy_J_per_m2": 1.9, "work_function_eV": [3.89, 4.03], "mean_tensile_surface_stress_averaged_over_directions_N_per_m": 1.0, "outer_atoms_move_out_from_slab_middle_A": [{"Co": -0.14}, {"Co": -0.35}], "moment_within_spheres_of_topmost_atoms_μB": [{"Co": 1.74}, {"Co": 2.02}], "their_moment_within_spheres_in_the_crystal_μB": [{"Co": 0.84}, {"Co": 0.84}]}, "structure": {"origin_choice": 2, "cell": {"a": 3.689, "b": 10.424, "c": 12.118}, "sites": [["Y", "2a", 0.25, 0.25, 0.0211], ["Y", "4e", 0.25, 0.0672, 0.294], ["Co", "2a", 0.25, 0.25, 0.4868], ["Co", "2b", 0.25, 0.75, 0.3454], ["Co", "2b", 0.25, 0.75, 0.7968], ["Co", "4e", 0.25, 0.1305, 0.7895], ["Co", "4e", 0.25, 0.5467, 0.0694], ["Co", "4e", 0.25, 0.5834, 0.505], ["P", "2b", 0.25, 0.75, 0.1576], ["P", "2b", 0.25, 0.75, 0.618], ["P", "4e", 0.25, 0.0965, 0.6059], ["P", "4e", 0.25, 0.56, 0.8848]], "relaxed_in": "r²SCAN", "starting_structure": "a calculated one from the Materials Project", "slab": {"atoms": 72, "thickness_A": 10.4, "surface_cell": {"a": 3.69, "b": 24.24, "gamma": 90.0}}}, "ground_state": {"method": "r²SCAN", "program": "dft", "energy_above_hull_meV_per_atom": 8, "magnetic_order": "ferrimagnetic"}, "notes_on_the_results": {"notes": ["Another cut of this face gives 1.91 J/m², as the mean of its two sides."]}, "run_times": {"this_property": ["The learned potential PET-OMat, first guess at the structure, which DFT may not use (36 atoms): 18 s on 4 vCPUs (Intel Xeon).", "The learned potential PET-OMat, screening and relaxations of candidate slabs, 4 runs: from 73 s (at most 96 atoms, 1 face) to 2.9 min (at most 116 atoms, 5 faces) on 16 vCPUs, summing to 7.5 min.", "r²SCAN relaxation in a fixed cell, 5 runs (spin-polarised, cell with vacuum): from 2.2 min (36 atoms, 40 k-points, 5 steps) to 40 min (72 atoms, 20 k-points, 9 steps) on 16 vCPUs (Intel Xeon), summing to 75 min.", "r²SCAN single point, 9 runs (spin-polarised): from 2.0 min (36 atoms, 90 k-points, cell with vacuum) to 18 min (72 atoms, 45 k-points, cell with vacuum) on 16 vCPUs, summing to 60 min.", "Together these used 38 vCPU-hours.", "These runs were for 5 cuts of its faces together."]}}